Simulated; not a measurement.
{"formula": "Sr3Mg2In4", "space_group": "C2/m", "property": "relaxed structure and formation energy", "method": {"name": "r²SCAN", "program": "dft", "known_error": "On alloys and other crystals with few anions or none in our tests, it missed measured formation enthalpies by 0.05 eV per atom and volumes by 1.5% on average. Its competing phases and elements may have used any of our builds. Put on one zero, their energies agreed within 0.13 meV per atom in nine of ten, but about one magnetic run in fifty ended in another state."}, "notes": ["The hull is built from a list of measured and predicted phases of these elements, in the same method. Most of those were relaxed by a learned potential and then loosely by DFT, which in a few left the potential's cell as it was.", "The states at the Fermi level are averaged over about 0.1 eV.", "A label such as Sr1 counts that element's sites, in the structure's order.", "The formation energy is relative to fcc Sr (ferromagnetic in r²SCAN, unlike the real metal; the moments lower that metal by about 8 meV per Sr atom), hcp Mg and tetragonal In.", "Our list of phases has no other structure of this formula, so none was compared."], "caution": "Some of these results are doubtful; see the notes after them.", "structure": {"cell": {"a": 12.24, "b": 5.007, "c": 9.699, "beta": 109.91}, "sites": [["Sr", "2a", 0, 0, 0], ["Sr", "4i", 0.3626, 0, 0.314], ["Mg", "4i", 0.3333, 0, 0.6635], ["In", "4i", 0.0792, 0, 0.4093], ["In", "4i", 0.2712, 0, 0.9313]], "relaxed_in": "r²SCAN", "before_relaxation": {"source": "a calculated one from the Alexandria database", "space_group": "C2/m", "cell": {"a": 11.863, "b": 5.193, "c": 9.837, "beta": 115.74}, "sites": [["Sr", "2a", 0, 0, 0], ["Sr", "4i", 0.3405, 0, 0.3293], ["Mg", "4i", 0.3676, 0, 0.6968], ["In", "4i", 0.0509, 0, 0.3807], ["In", "4i", 0.2551, 0, 0.9193]]}}, "values": {"formation_energy_eV_per_atom": -0.461, "energy_above_hull_meV_per_atom": 31, "cohesive_energy_eV_per_atom": 2.51, "band_gap_eV": 0.0, "states_at_fermi_level_per_eV_per_atom": 0.46, "unenhanced_sommerfeld_coefficient_mJ_per_K2_per_mol_of_atoms": 1.08, "density_g_per_cm3": 4.58, "volume_Å3_per_atom": 31.05, "magnetic_order": "none", "dimensions_of_bonding": 3, "is_polar": false, "nearest_neighbours_Å": {"Mg–In": 2.9, "Sr–In": 3.46}, "neighbours": {"Sr1": "8 In (2 at 3.60, 4 at 3.64 and 2 at 3.75 Å) and 4 Mg at 4.07 Å", "Sr2": "8 In at 3.46 to 3.88 Å, 4 Mg (2 at 3.52, 1 at 3.53 and 1 at 3.65 Å) and 1 Sr at 4.01 Å", "Mg": "4 In (2 at 2.90, 1 at 2.94 and 1 at 3.24 Å), 6 Sr at 3.52 to 4.07 Å and 2 Mg at 4.01 Å", "In1": "3 Mg (2 at 2.90 and 1 at 3.24 Å), 1 In at 3.03 Å and 6 Sr at 3.53 to 3.88 Å", "In2": "1 Mg at 2.94 Å, 2 In at 2.96 Å and 6 Sr at 3.46 to 3.64 Å"}, "lowest_mixture_of_other_formulas": [{"formula": "SrMgIn", "space_group": "P4/nmm", "share_of_atoms": 0.667, "formation_energy_eV_per_atom": -0.428, "structure_is_by_analogy": true}, {"formula": "SrIn2", "space_group": "P6_3/mmc", "share_of_atoms": 0.333, "formation_energy_eV_per_atom": -0.621, "structure_is_from": "the Materials Project"}], "energy_above_that_mixture_meV_per_atom": 31}, "notes_on_the_results": {"notes": ["DFT reaches this structure both by itself and after a learned potential has taken the relaxation's first steps. No distortion of lower symmetry was looked for, except any that an order of spins or orbitals brings, so the crystal may be unstable against one.", "The crystal's relaxation moved far from the starting structure.", "No moments survive from a start with parallel spins."]}, "run_times": {"relaxation_and_ground_state": ["The learned potential PET-MAD, first guess at the structure, which DFT may not use (9 atoms): 15 s on 4 vCPUs (AMD EPYC).", "r²SCAN single point, 4 runs (9 atoms): from 6 s (120 k-points, light settings) to 19 s (30 k-points, spin-polarised) on 4 vCPUs (AMD EPYC), summing to 53 s.", "r²SCAN single point, 4 runs (9 atoms): from 8 s (120 k-points, spin-polarised, light settings) to 12 s (375 k-points) on 16 vCPUs (AMD EPYC), summing to 41 s.", "r²SCAN relaxation, 4 runs (9 atoms): from 8 s (72 k-points, 4 steps) to 38 s (375 k-points, 10 steps) on 16 vCPUs (AMD EPYC), summing to 86 s.", "r²SCAN single point with band energies (9 atoms, 180 k-points, bands at 229 k-points): 13 s on 16 vCPUs (AMD EPYC).", "Together these used 42 vCPU-minutes."]}}